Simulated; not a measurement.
{"material": "amorphous Al₀.₆Ta₀.₄O₁.₁₆N₀.₅ on Si", "family": "amorphous insulators on silicon, germanium and other cubic channels", "design": {"channel": "Si", "host": "Al", "guest": "Ta", "share": 0.4, "nitrogen": 0.3}, "what": "one periodic stack of amorphous Al₀.₆Ta₀.₄O₁.₁₆N₀.₅ and Si(001), with two interfaces", "formula": "Al29Ta19N28O65Si88", "method": "A stack is periodic, with two abrupt interfaces on Si(001), and has no native oxide, interlayer, hydrogen or fixed charge. The insulator has just enough extra anions to take the electrons of the faces' cut bonds. The insulator was melted and quenched between the faces by the learned potential PET-MAD, with every mass set to 25 u, under restraints that keep the channel whole, its back bonds free of anions, the anions apart and the film unpolarised. Then r²SCAN relaxed it for up to about eight steps at one k-point, with the channel's inner planes held, and lined up the two sides by the potentials at their atoms. The insulator's edges are medians over 6 cells of the glass alone, which PET-MAD quenched and r²SCAN relaxed. They are from PBE0 with 1/ε∞ of exact exchange, in one snapshot of PET-MAD's zero-point and 300 K vibrations. The channel's edges are HSE06's at r²SCAN's lattice, with the valence edge raised as spin–orbit coupling raises r²SCAN's. The code is our DFT code, but for the channel's lattice and spin–orbit shift and the glass's ε∞, which are VASP's.", "check_against_measurements": {"summary": "This method failed its check, against internal photoemission from one group on 12 channels and photoemission from seven groups on silicon. Between channels, a change in the insulator's conduction edge over the channel's valence edge was 0.68 eV off (root mean square), where 0.5 was allowed and predicting no change gives 0.70. A change of insulator was 0.69 eV off for electrons, against 0.64, and 0.87 for holes, against 0.92. Without silica, both were about twice as far off as predicting no change. Against internal photoemission, the conduction edges of insulators other than silica lay 0.5 eV too low on silicon, on average, and 0.5 eV too high on germanium. Barriers for holes were 0.7 eV too high on average, and Al₂O₃'s and HfO₂'s on silicon 0.9 to 2.3 eV too high. Nine of the alloy channels weren't compared, SiGe among them. The channel's gap, which the barrier for electrons subtracts, is unchecked, as are the density, the permittivity and the bonds.", "properties": {}}, "caveats": ["The potential feels no long-range field, and it sets where the ions near the interface end up, and so the interface's dipole. Melting eight pairs again in r²SCAN moved their mean barriers by up to 0.7 eV, and the standard errors leave that out.", "A stack has a gap if r²SCAN gives it over 0.3 eV at its one k-point. The others are averaged in, and the mean is unsound if they are the majority.", "By our own rule, a cell is partly crystallised if its cations' strongest Bragg peak is over half a perfect crystal's. Glassy ones have 0.15 to 0.4 of it, and some lie between.", "The hybrid's gaps of these glasses can miss those of real films by about 2 eV either way. Silica's is 9.9 eV against a measured 8.9 (Afanas'ev and Stesmans, 2000)."], "why_null": "On silicon, melts by this potential put the conduction edges of Al₂O₃, AlN and ZrO₂ 0.9 to 1.7 eV below those from internal photoemission, so such melts' barriers are left null where the cations are mostly Al or mostly Zr.", "against_photoemission": "This very pair wasn't compared. In the check's Al₂O₃ on Si, the insulator's conduction edge over the channel's valence edge is 1.37 eV below the median of 4 series of measurements (whose values span 0.6 eV), and the barrier for holes is 1.87 eV above the median of 6 series of measurements (whose values span 1.0 eV). Nitrogen moves the valence edge, and this design may miss by another amount.", "this_stack": {"electron_barrier_ev": null, "hole_barrier_ev": null, "r2scan_gap_at_one_k_point_ev": 0.265}, "mean_of_all_stacks": {"electron_barrier_ev": null, "hole_barrier_ev": null, "percent_with_a_gap": 60.0}, "partly_crystallised": false, "strongest_bragg_peak_of_the_cations": 0.209, "mean_atom_of_the_channel_faces": {"bonds_to_insulator_anions": 1.875, "bonds_to_insulator_cations": 0.125, "bonds_along_the_face": 0.125, "share_with_under_four_bonds": 0.0}, "largest_force_left_ev_angstrom": 0.048, "quench_ps": 14.4, "structure_from_learned_potential": {"lattice_angstrom": [[10.88, 0.0, 0.0], [0.0, 10.88, 0.0], [0.0, 0.0, 31.392]], "sites_fractional": [["Si", 0.9666, 0.985, 0.4314], ["Si", 0.2436, 0.2744, 0.4326], ["Si", 0.0418, 0.5454, 0.429], ["Si", 0.1989, 0.7152, 0.4263], ["Si", 0.5082, 0.0188, 0.4397], ["Si", 0.7071, 0.2348, 0.4344], ["Si", 0.4705, 0.4713, 0.4313], ["Si", 0.7551, 0.7807, 0.4366], ["Si", 0.1198, 0.3853, 0.3854], ["Si", 0.3598, 0.1201, 0.3942], ["Si", 0.1091, 0.8748, 0.3874], ["Si", 0.3672, 0.6239, 0.39], ["Si", 0.6121, 0.3701, 0.3864], ["Si", 0.8601, 0.1316, 0.3907], ["Si", 0.6146, 0.8814, 0.3914], ["Si", 0.8649, 0.6282, 0.3943], ["Si", 0.9941, 0.249, 0.3472], ["Si", 0.2456, 0.9965, 0.3474], ["Si", 0.9891, 0.7442, 0.3461], ["Si", 0.2517, 0.5012, 0.344], ["Si", 0.4883, 0.2401, 0.3467], ["Si", 0.7452, 0.9996, 0.3469], ["Si", 0.497, 0.7498, 0.3481], ["Si", 0.7478, 0.4978, 0.3483], ["Si", 0.125, 0.125, 0.3032], ["Si", 0.375, 0.375, 0.3032], ["Si", 0.125, 0.625, 0.3032], ["Si", 0.375, 0.875, 0.3032], ["Si", 0.625, 0.125, 0.3032], ["Si", 0.875, 0.375, 0.3032], ["Si", 0.625, 0.625, 0.3032], ["Si", 0.875, 0.875, 0.3032], ["Si", 0.0, 0.0, 0.2599], ["Si", 0.25, 0.25, 0.2599], ["Si", 0.0, 0.5, 0.2599], ["Si", 0.25, 0.75, 0.2599], ["Si", 0.5, 0.0, 0.2599], ["Si", 0.75, 0.25, 0.2599], ["Si", 0.5, 0.5, 0.2599], ["Si", 0.75, 0.75, 0.2599], ["Si", 0.125, 0.375, 0.2166], ["Si", 0.375, 0.125, 0.2166], ["Si", 0.125, 0.875, 0.2166], ["Si", 0.375, 0.625, 0.2166], ["Si", 0.625, 0.375, 0.2166], ["Si", 0.875, 0.125, 0.2166], ["Si", 0.625, 0.875, 0.2166], ["Si", 0.875, 0.625, 0.2166], ["Si", 0.0, 0.25, 0.1733], ["Si", 0.25, 0.0, 0.1733], ["Si", 0.0, 0.75, 0.1733], ["Si", 0.25, 0.5, 0.1733], ["Si", 0.5, 0.25, 0.1733], ["Si", 0.75, 0.0, 0.1733], ["Si", 0.5, 0.75, 0.1733], ["Si", 0.75, 0.5, 0.1733], ["Si", 0.125, 0.125, 0.13], ["Si", 0.375, 0.375, 0.13], ["Si", 0.125, 0.625, 0.13], ["Si", 0.375, 0.875, 0.13], ["Si", 0.625, 0.125, 0.13], ["Si", 0.875, 0.375, 0.13], ["Si", 0.625, 0.625, 0.13], ["Si", 0.875, 0.875, 0.13], ["Si", 0.0038, 0.9993, 0.0837], ["Si", 0.2508, 0.2482, 0.0855], ["Si", 0.9973, 0.5052, 0.0877], ["Si", 0.2609, 0.7429, 0.0856], ["Si", 0.5025, 0.0018, 0.0884], ["Si", 0.75, 0.2494, 0.0852], ["Si", 0.4999, 0.5001, 0.0851], ["Si", 0.7506, 0.7541, 0.0858], ["Si", 0.1284, 0.386, 0.0462], ["Si", 0.381, 0.1179, 0.0432], ["Si", 0.1447, 0.8739, 0.0427], ["Si", 0.388, 0.6242, 0.037], ["Si", 0.6233, 0.377, 0.0413], ["Si", 0.8783, 0.1287, 0.0401], ["Si", 0.645, 0.9037, 0.045], ["Si", 0.8748, 0.6297, 0.0421], ["Si", 0.9907, 0.2783, 0.0034], ["Si", 0.3018, 0.9621, 0.9964], ["Si", 0.0242, 0.7417, 0.0028], ["Si", 0.2173, 0.5204, 0.9947], ["Si", 0.5065, 0.2372, 0.9996], ["Si", 0.7324, 0.0488, 0.9901], ["Si", 0.5343, 0.7745, 0.0037], ["Si", 0.7742, 0.4782, 0.9991], ["Al", 0.3909, 0.4387, 0.9318], ["O", 0.8507, 0.2132, 0.6325], ["N", 0.926, 0.1569, 0.8489], ["O", 0.331, 0.4355, 0.7921], ["O", 0.2882, 0.457, 0.5162], ["Ta", 0.8003, 0.0671, 0.8824], ["N", 0.5247, 0.5039, 0.4796], ["O", 0.551, 0.1083, 0.5779], ["N", 0.4172, 0.0847, 0.6575], ["O", 0.2545, 0.8778, 0.6383], ["O", 0.6859, 0.8608, 0.7412], ["Al", 0.4114, 0.7425, 0.9257], ["Al", 0.7918, 0.5723, 0.6615], ["O", 0.7535, 0.5792, 0.7629], ["O", 0.5438, 0.7595, 0.8937], ["N", 0.8061, 0.7988, 0.5713], ["O", 0.756, 0.7308, 0.675], ["O", 0.7371, 0.5191, 0.9509], ["Al", 0.7275, 0.2798, 0.6657], ["N", 0.1596, 0.2658, 0.5621], ["Ta", 0.1047, 0.1406, 0.8447], ["N", 0.2059, 0.9837, 0.7256], ["O", 0.2603, 0.7736, 0.9124], ["O", 0.6592, 0.1644, 0.8838], ["O", 0.7993, 0.7029, 0.9065], ["N", 0.6878, 0.7498, 0.4836], ["O", 0.9005, 0.9715, 0.6334], ["Al", 0.4223, 0.067, 0.8405], ["O", 0.7762, 0.4214, 0.687], ["O", 0.4994, 0.4313, 0.5707], ["Al", 0.9367, 0.9142, 0.5812], ["Ta", 0.0935, 0.1417, 0.52], ["O", 0.059, 0.403, 0.6333], ["O", 0.323, 0.2232, 0.732], ["Ta", 0.6723, 0.85, 0.5391], ["N", 0.7895, 0.9918, 0.9423], ["O", 0.417, 0.6349, 0.6266], ["N", 0.4289, 0.2762, 0.9516], ["O", 0.0235, 0.0301, 0.7868], ["O", 0.8778, 0.3728, 0.9922], ["N", 0.7722, 0.9131, 0.8566], ["Al", 0.836, 0.5258, 0.8978], ["O", 0.0269, 0.7602, 0.8698], ["N", 0.9233, 0.5939, 0.7078], ["O", 0.9695, 0.4477, 0.9073], ["Ta", 0.0981, 0.6141, 0.7005], ["Al", 0.8005, 0.3754, 0.5189], ["O", 0.4684, 0.0274, 0.7517], ["Al", 0.5622, 0.1033, 0.5164], ["N", 0.5862, 0.3016, 0.6339], ["O", 0.1221, 0.6358, 0.9884], ["O", 0.6631, 0.9809, 0.6665], ["Al", 0.5429, 0.1695, 0.9223], ["O", 0.1061, 0.9907, 0.8806], ["Al", 0.8425, 0.4633, 0.737], ["O", 0.2735, 0.0726, 0.8143], ["O", 0.4761, 0.2064, 0.8171], ["Al", 0.631, 0.6272, 0.9208], ["N", 0.7406, 0.0952, 0.7775], ["O", 0.0176, 0.0404, 0.4752], ["Al", 0.807, 0.8214, 0.9452], ["N", 0.158, 0.4545, 0.7195], ["Al", 0.3134, 0.0669, 0.7593], ["N", 0.2311, 0.456, 0.9461], ["Ta", 0.1823, 0.2897, 0.6228], ["O", 0.9437, 0.3096, 0.5359], ["N", 0.6103, 0.1375, 0.9752], ["Al", 0.9566, 0.1101, 0.6607], ["O", 0.2446, 0.786, 0.4703], ["O", 0.2459, 0.0292, 0.9543], ["O", 0.6047, 0.4407, 0.8017], ["O", 0.7005, 0.0108, 0.5247], ["O", 0.9476, 0.0748, 0.5593], ["Al", 0.5669, 0.2737, 0.5762], ["O", 0.4159, 0.849, 0.9744], ["Ta", 0.2198, 0.3463, 0.758], ["Al", 0.2901, 0.1683, 0.926], ["O", 0.4146, 0.1003, 0.8955], ["O", 0.7722, 0.3267, 0.4678], ["N", 0.1235, 0.1333, 0.6477], ["Ta", 0.4731, 0.2519, 0.6813], ["Ta", 0.4663, 0.3726, 0.8236], ["O", 0.4932, 0.2529, 0.5221], ["Al", 0.1873, 0.7736, 0.6024], ["O", 0.4289, 0.4129, 0.8782], ["N", 0.3224, 0.7823, 0.5607], ["Ta", 0.631, 0.0358, 0.7352], ["N", 0.1266, 0.6572, 0.6417], ["Al", 0.0343, 0.5498, 0.6114], ["O", 0.7562, 0.528, 0.5319], ["Al", 0.7045, 0.5567, 0.8208], ["Ta", 0.1272, 0.4139, 0.5229], ["Ta", 0.2528, 0.0199, 0.6678], ["O", 0.0724, 0.8416, 0.5732], ["O", 0.4819, 0.4349, 0.6931], ["N", 0.9807, 0.8169, 0.9569], ["N", 0.9294, 0.7853, 0.7858], ["Ta", 0.0499, 0.8926, 0.7483], ["O", 0.0616, 0.2472, 0.9599], ["O", 0.8704, 0.3382, 0.7688], ["Al", 0.864, 0.2087, 0.5754], ["O", 0.6568, 0.5593, 0.6251], ["Al", 0.7979, 0.8858, 0.6661], ["O", 0.1069, 0.2582, 0.7919], ["O", 0.8645, 0.577, 0.84], ["O", 0.9247, 0.1452, 0.7142], ["O", 0.4679, 0.5881, 0.9384], ["Al", 0.5473, 0.0147, 0.6245], ["N", 0.1794, 0.2403, 0.887], ["O", 0.2178, 0.0254, 0.5284], ["O", 0.1433, 0.74, 0.7384], ["N", 0.342, 0.3495, 0.6348], ["O", 0.0829, 0.5395, 0.5591], ["Al", 0.6308, 0.6037, 0.5044], ["O", 0.8681, 0.8779, 0.4433], ["N", 0.4598, 0.9658, 0.4909], ["Ta", 0.8678, 0.7558, 0.8418], ["O", 0.8769, 0.5732, 0.6127], ["O", 0.6851, 0.7213, 0.8211], ["N", 0.6081, 0.1309, 0.4554], ["Al", 0.6102, 0.8403, 0.85], ["Al", 0.441, 0.4067, 0.5183], ["O", 0.6744, 0.523, 0.8772], ["O", 0.5014, 0.9365, 0.8322], ["O", 0.6508, 0.7465, 0.9682], ["Al", 0.0985, 0.3652, 0.9219], ["Ta", 0.1055, 0.847, 0.9119], ["N", 0.6275, 0.1978, 0.7058], ["O", 0.5836, 0.6779, 0.5537], ["Ta", 0.4843, 0.4773, 0.6339], ["O", 0.553, 0.8749, 0.5928], ["O", 0.0299, 0.4852, 0.4763], ["Al", 0.7501, 0.6227, 0.581], ["Ta", 0.8948, 0.1665, 0.775], ["O", 0.3636, 0.3654, 0.4407], ["N", 0.9234, 0.8783, 0.709], ["Ta", 0.3102, 0.8857, 0.5135], ["Al", 0.4626, 0.7386, 0.588], ["O", 0.7255, 0.2767, 0.5567], ["Ta", 0.8108, 0.7413, 0.7406], ["N", 0.1584, 0.2517, 0.4771]]}, "structure_after_r2scan": {"lattice_angstrom": [[10.88, 0.0, 0.0], [0.0, 10.88, 0.0], [0.0, 0.0, 31.392]], "sites_fractional": [["Si", 0.9714, 0.979, 0.4327], ["Si", 0.2471, 0.2708, 0.4337], ["Si", 0.0464, 0.5416, 0.4304], ["Si", 0.2016, 0.7101, 0.4273], ["Si", 0.5128, 0.0124, 0.4413], ["Si", 0.7115, 0.2294, 0.4361], ["Si", 0.474, 0.4659, 0.4328], ["Si", 0.7594, 0.7767, 0.4376], ["Si", 0.1213, 0.3818, 0.3863], ["Si", 0.3629, 0.1164, 0.3948], ["Si", 0.1136, 0.8707, 0.3878], ["Si", 0.3702, 0.6209, 0.3908], ["Si", 0.6157, 0.3667, 0.3869], ["Si", 0.8649, 0.1277, 0.3915], ["Si", 0.6177, 0.8768, 0.3918], ["Si", 0.869, 0.6239, 0.395], ["Si", 0.9948, 0.2485, 0.3476], ["Si", 0.2462, 0.9958, 0.3477], ["Si", 0.9897, 0.7437, 0.3467], ["Si", 0.2517, 0.4994, 0.345], ["Si", 0.4895, 0.239, 0.3476], ["Si", 0.7456, 0.9991, 0.3478], ["Si", 0.4975, 0.7484, 0.3483], ["Si", 0.7485, 0.4973, 0.3487], ["Si", 0.125, 0.125, 0.3032], ["Si", 0.375, 0.375, 0.3032], ["Si", 0.125, 0.625, 0.3032], ["Si", 0.375, 0.875, 0.3032], ["Si", 0.625, 0.125, 0.3032], ["Si", 0.875, 0.375, 0.3032], ["Si", 0.625, 0.625, 0.3032], ["Si", 0.875, 0.875, 0.3032], ["Si", 0.0, 0.0, 0.2599], ["Si", 0.25, 0.25, 0.2599], ["Si", 0.0, 0.5, 0.2599], ["Si", 0.25, 0.75, 0.2599], ["Si", 0.5, 0.0, 0.2599], ["Si", 0.75, 0.25, 0.2599], ["Si", 0.5, 0.5, 0.2599], ["Si", 0.75, 0.75, 0.2599], ["Si", 0.125, 0.375, 0.2166], ["Si", 0.375, 0.125, 0.2166], ["Si", 0.125, 0.875, 0.2166], ["Si", 0.375, 0.625, 0.2166], ["Si", 0.625, 0.375, 0.2166], ["Si", 0.875, 0.125, 0.2166], ["Si", 0.625, 0.875, 0.2166], ["Si", 0.875, 0.625, 0.2166], ["Si", 0.0, 0.25, 0.1733], ["Si", 0.25, 0.0, 0.1733], ["Si", 0.0, 0.75, 0.1733], ["Si", 0.25, 0.5, 0.1733], ["Si", 0.5, 0.25, 0.1733], ["Si", 0.75, 0.0, 0.1733], ["Si", 0.5, 0.75, 0.1733], ["Si", 0.75, 0.5, 0.1733], ["Si", 0.125, 0.125, 0.13], ["Si", 0.375, 0.375, 0.13], ["Si", 0.125, 0.625, 0.13], ["Si", 0.375, 0.875, 0.13], ["Si", 0.625, 0.125, 0.13], ["Si", 0.875, 0.375, 0.13], ["Si", 0.625, 0.625, 0.13], ["Si", 0.875, 0.875, 0.13], ["Si", 0.0056, 0.9979, 0.0844], ["Si", 0.2514, 0.2466, 0.0862], ["Si", 0.998, 0.5044, 0.088], ["Si", 0.262, 0.7421, 0.0858], ["Si", 0.5035, 0.0009, 0.0889], ["Si", 0.7509, 0.248, 0.0859], ["Si", 0.5, 0.4991, 0.0857], ["Si", 0.7512, 0.7534, 0.0865], ["Si", 0.1303, 0.384, 0.0472], ["Si", 0.3815, 0.1172, 0.0439], ["Si", 0.1454, 0.8733, 0.043], ["Si", 0.3883, 0.6213, 0.0373], ["Si", 0.6229, 0.3749, 0.0425], ["Si", 0.8798, 0.1263, 0.0413], ["Si", 0.6462, 0.9023, 0.0457], ["Si", 0.8746, 0.6303, 0.0425], ["Si", 0.991, 0.2768, 0.0054], ["Si", 0.3046, 0.9605, 0.9972], ["Si", 0.0272, 0.7391, 0.0034], ["Si", 0.219, 0.5166, 0.9964], ["Si", 0.5092, 0.2338, 0.0005], ["Si", 0.7352, 0.0447, 0.9921], ["Si", 0.5351, 0.7709, 0.0057], ["Si", 0.7743, 0.4763, 0.0012], ["Al", 0.392, 0.4354, 0.9331], ["O", 0.8594, 0.2059, 0.6328], ["N", 0.9327, 0.1486, 0.8501], ["O", 0.3263, 0.4268, 0.7936], ["O", 0.2949, 0.4474, 0.5175], ["Ta", 0.8074, 0.0609, 0.8847], ["N", 0.5301, 0.4976, 0.481], ["O", 0.5578, 0.1012, 0.5792], ["N", 0.4265, 0.0728, 0.6593], ["O", 0.2593, 0.8687, 0.6391], ["O", 0.6955, 0.8537, 0.7406], ["Al", 0.4158, 0.7376, 0.9269], ["Al", 0.8018, 0.5633, 0.662], ["O", 0.7626, 0.5721, 0.7643], ["O", 0.548, 0.7542, 0.8952], ["N", 0.8132, 0.7922, 0.5726], ["O", 0.7656, 0.7223, 0.6753], ["O", 0.7359, 0.5126, 0.9528], ["Al", 0.7358, 0.2713, 0.6662], ["N", 0.1666, 0.2566, 0.5631], ["Ta", 0.1108, 0.1349, 0.8455], ["N", 0.2149, 0.9738, 0.7265], ["O", 0.264, 0.7659, 0.915], ["O", 0.6675, 0.1575, 0.8861], ["O", 0.8033, 0.6952, 0.9089], ["N", 0.6942, 0.7433, 0.4847], ["O", 0.9103, 0.9634, 0.634], ["Al", 0.4316, 0.0657, 0.8408], ["O", 0.7836, 0.4131, 0.6877], ["O", 0.507, 0.4241, 0.5719], ["Al", 0.944, 0.9075, 0.5814], ["Ta", 0.1034, 0.1322, 0.521], ["O", 0.0672, 0.3925, 0.635], ["O", 0.3276, 0.2138, 0.7319], ["Ta", 0.6793, 0.8429, 0.5401], ["N", 0.7944, 0.9874, 0.945], ["O", 0.4285, 0.6286, 0.6284], ["N", 0.4342, 0.2732, 0.9523], ["O", 0.0306, 0.0211, 0.7868], ["O", 0.8774, 0.3709, 0.9955], ["N", 0.7797, 0.9045, 0.8607], ["Al", 0.8386, 0.5218, 0.8992], ["O", 0.0319, 0.7516, 0.8708], ["N", 0.93, 0.5849, 0.7088], ["O", 0.9713, 0.4429, 0.9096], ["Ta", 0.105, 0.6065, 0.7016], ["Al", 0.8081, 0.3697, 0.5197], ["O", 0.4782, 0.0234, 0.7543], ["Al", 0.5667, 0.0947, 0.5183], ["N", 0.5961, 0.2938, 0.6344], ["O", 0.1224, 0.6305, 0.9903], ["O", 0.6731, 0.9738, 0.6666], ["Al", 0.5491, 0.1643, 0.9237], ["O", 0.1115, 0.9849, 0.8814], ["Al", 0.8491, 0.4548, 0.7377], ["O", 0.2826, 0.0692, 0.8148], ["O", 0.4843, 0.2081, 0.82], ["Al", 0.6334, 0.6212, 0.9225], ["N", 0.7476, 0.0846, 0.7784], ["O", 0.0265, 0.0305, 0.4765], ["Al", 0.8123, 0.8176, 0.9458], ["N", 0.1617, 0.4451, 0.7198], ["Al", 0.3218, 0.0603, 0.7595], ["N", 0.2327, 0.4487, 0.9486], ["Ta", 0.1906, 0.2805, 0.6235], ["O", 0.9513, 0.3062, 0.537], ["N", 0.6136, 0.1341, 0.9775], ["Al", 0.965, 0.1026, 0.6606], ["O", 0.2449, 0.776, 0.4724], ["O", 0.2525, 0.0277, 0.9548], ["O", 0.5986, 0.4496, 0.8023], ["O", 0.7065, 0.0034, 0.526], ["O", 0.9556, 0.0688, 0.5601], ["Al", 0.5752, 0.2667, 0.5769], ["O", 0.4176, 0.8472, 0.9765], ["Ta", 0.2223, 0.3355, 0.7581], ["Al", 0.2981, 0.1649, 0.926], ["O", 0.4218, 0.0963, 0.8963], ["O", 0.7776, 0.3214, 0.4688], ["N", 0.1321, 0.1253, 0.6491], ["Ta", 0.4799, 0.2432, 0.6806], ["Ta", 0.4653, 0.3738, 0.8249], ["O", 0.4999, 0.2453, 0.5232], ["Al", 0.1937, 0.7642, 0.6029], ["O", 0.4261, 0.4143, 0.8791], ["N", 0.3304, 0.7744, 0.5617], ["Ta", 0.6387, 0.0292, 0.7354], ["N", 0.1355, 0.6475, 0.643], ["Al", 0.0437, 0.5386, 0.6125], ["O", 0.7638, 0.5215, 0.5328], ["Al", 0.7081, 0.553, 0.822], ["Ta", 0.1336, 0.4059, 0.5235], ["Ta", 0.2611, 0.0106, 0.6684], ["O", 0.0792, 0.8336, 0.574], ["O", 0.4875, 0.4271, 0.6934], ["N", 0.9859, 0.8135, 0.9571], ["N", 0.9347, 0.7782, 0.7866], ["Ta", 0.0584, 0.8824, 0.7487], ["O", 0.0574, 0.2428, 0.9615], ["O", 0.8745, 0.3291, 0.7697], ["Al", 0.8733, 0.2038, 0.5757], ["O", 0.6664, 0.5509, 0.6259], ["Al", 0.8068, 0.8774, 0.6661], ["O", 0.1084, 0.249, 0.7925], ["O", 0.868, 0.5713, 0.8417], ["O", 0.9309, 0.1346, 0.7143], ["O", 0.4697, 0.5839, 0.9405], ["Al", 0.5559, 0.0063, 0.6253], ["N", 0.1834, 0.2349, 0.8885], ["O", 0.2275, 0.0176, 0.5306], ["O", 0.1517, 0.7286, 0.7409], ["N", 0.3517, 0.3374, 0.6355], ["O", 0.0948, 0.5309, 0.5609], ["Al", 0.6383, 0.5967, 0.5051], ["O", 0.8697, 0.8761, 0.4451], ["N", 0.466, 0.9574, 0.4922], ["Ta", 0.8734, 0.7497, 0.8425], ["O", 0.8864, 0.5653, 0.6132], ["O", 0.691, 0.7173, 0.823], ["N", 0.6132, 0.1242, 0.4564], ["Al", 0.617, 0.8356, 0.852], ["Al", 0.4478, 0.399, 0.5196], ["O", 0.6775, 0.518, 0.8787], ["O", 0.5115, 0.9349, 0.8344], ["O", 0.6488, 0.7405, 0.9702], ["Al", 0.1003, 0.3585, 0.9235], ["Ta", 0.1107, 0.84, 0.9123], ["N", 0.6343, 0.1911, 0.7063], ["O", 0.5923, 0.6705, 0.5547], ["Ta", 0.4953, 0.4707, 0.6348], ["O", 0.5601, 0.8669, 0.5941], ["O", 0.0351, 0.4835, 0.4779], ["Al", 0.759, 0.6148, 0.5816], ["Ta", 0.9017, 0.1572, 0.7746], ["O", 0.3676, 0.3603, 0.4415], ["N", 0.934, 0.8665, 0.709], ["Ta", 0.3162, 0.8763, 0.5143], ["Al", 0.4712, 0.7305, 0.5888], ["O", 0.7337, 0.2699, 0.5573], ["Ta", 0.819, 0.7322, 0.7405], ["N", 0.1631, 0.2458, 0.4782]]}, "definitions": "The barrier for holes is the channel's valence edge less the insulator's, and that for electrons is the insulator's conduction edge less the channel's. By our own rule, the glass's valence edge passes over one filled level for every 20 anions, which in oxides usually puts it 0.2 to 0.7 eV under the highest, and with nitrogen can put it further. Its conduction edge passes over up to as many empty levels that are spread over fewer than ten atoms.", "run_times": ["r²SCAN and HSE06 on the channel's crystal in our DFT code (8 atoms): 26 s on 16 vCPUs (Intel Xeon).", "melt, quench and vibrations of the glass with PET-MAD, 6 runs (114 atoms): 4,423 to 4,719 s each on 4 vCPUs (AMD EPYC).", "r²SCAN relaxation of the glass in our DFT code, 6 runs (114 atoms): 211 to 469 s each on 16 vCPUs (AMD EPYC, Intel Xeon).", "levels of the glass in our DFT code, once with HSE06 and twice with dielectric-dependent PBE0, 6 runs (114 atoms): 229 to 441 s each on 16 vCPUs (AMD EPYC, Intel Xeon).", "melt and quench of the insulator on the channel with PET-MAD, 10 runs (229 atoms): 650 to 1,356 s each on 16 vCPUs (AMD EPYC, Intel Xeon).", "r²SCAN relaxation of the stack in our DFT code, 10 runs (229 atoms): 103 to 203 s each on 16 vCPUs (AMD EPYC, Intel Xeon)."]}